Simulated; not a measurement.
{"formula": "C16H14N2O10", "space_group": "P-1", "property": "relaxed structure and formation energy", "method": {"name": "r²SCAN+rVV10", "program": "dft", "known_error": "On molecular and organic crystals with hydrogen in our tests, none with a Hubbard U, it put 14 formation energies 0.1 eV per atom below their measured enthalpies, and made volumes 5% too small, on average. Its competing phases and elements may have used any of our builds. Put on one zero, their energies agreed within 0.13 meV per atom in nine of ten, but about one magnetic run in fifty ended in another state."}, "notes": ["The hull is built from a list of measured and predicted phases of these elements, in the same method. Most of those were relaxed by a learned potential and then loosely by DFT, which in a few left the potential's cell as it was.", "The formation energy leaves out zero-point energy, which matters with so much hydrogen.", "The cohesive energy is relative to free atoms, and not to free molecules.", "An organic compound can lie far above the hull and still keep, since its bonds change only over high barriers.", "The groups are judged by their atoms' distances, and leave out bonds to metals.", "A label such as C1 counts that element's sites, in the structure's order.", "The formation energy is relative to graphite, H₂ molecules, O₂ molecules and N₂ molecules.", "Our list of phases has no other structure of this formula, so none was compared."], "caution": "Some of these results are doubtful; see the notes after them.", "values": {"formation_energy_eV_per_atom": -0.505, "energy_above_hull_meV_per_atom": 206, "cohesive_energy_eV_per_atom": 5.13, "band_gap_eV": 1.75, "gap_is_direct": true, "least_direct_gap_eV": 1.75, "density_g_per_cm3": 1.69, "volume_Å3_per_atom": 9.23, "magnetic_order": "none", "covalent_groups_of_non_metals_per_formula_unit": {"C16H10N2O8": 1, "H2O": 2}, "dimensions_of_bonding": 0, "is_polar": false, "nearest_neighbours_Å": {"H–O": 0.97, "C–H": 1.08, "C–O": 1.23, "N–N": 1.26, "C–C": 1.38}, "neighbours": {"C1, C5 and C7": "1 H at 1.08 Å and 2 C at 1.38 to 1.40 Å (C–C–C 119 to 121°)", "C2 and C8": "2 O at 1.23 to 1.31 Å (123 to 124° apart) and 1 C at 1.48 to 1.49 Å", "C3": "2 C at 1.40 Å and 1 N at 1.41 Å", "C4 and C6": "3 C at 1.39 to 1.49 Å", "H1, H4 and H5": "1 C at 1.08 Å", "H2 and H7": "1 O at 0.98 to 1.00 Å, facing 1 O at 1.65 to 1.71 Å (O–H···O 166 to 172°)", "H3": "1 O at 0.97 Å, facing 1 O at 1.95 Å (O–H···O 144°)", "H6": "1 O at 1.04 Å, facing 1 O at 1.47 Å (O–H···O 176°)", "O1 and O3": "1 C at 1.23 Å", "O2 and O5": "1 H at 1.00 to 1.04 Å and 1 C at 1.30 to 1.31 Å", "O4": "2 H at 0.97 and 0.98 Å (105° apart)", "N": "1 N at 1.26 Å and 1 C at 1.41 Å (N–N–C 114°)"}, "lowest_mixture_of_other_formulas": [{"formula": "NH4HCO3", "space_group": "Pccn", "share_of_atoms": 0.476, "formation_energy_eV_per_atom": -0.965, "structure_is_from": "the Materials Project"}, {"formula": "C", "share_of_atoms": 0.309}, {"formula": "H2O", "space_group": "R-3", "share_of_atoms": 0.143, "formation_energy_eV_per_atom": -1.067, "structure_is_from": "the Materials Project"}, {"formula": "CO2", "space_group": "Pa-3", "share_of_atoms": 0.071, "formation_energy_eV_per_atom": -1.384, "structure_is_from": "the Materials Project"}], "energy_above_that_mixture_meV_per_atom": 206}, "measured": ["The calculation began from the structure of COD 2215958 (Acta Crystallographica E, 2007, doi:10.1107/S160053680705163X).", "Measured: volume 10.26 Å³/atom (298 K, diffraction).", "Measured: volume 10.25 Å³/atom (298 K, diffraction)."], "structure": {"cell": {"a": 5.668, "b": 5.853, "c": 12.637, "alpha": 85.06, "beta": 83.34, "gamma": 68.71}, "sites": [["C", "2i", -0.0071, 0.1679, 0.2107], ["C", "2i", 0.0291, 0.2825, 0.3902], ["C", "2i", 0.0677, 0.1493, 0.1016], ["C", "2i", 0.0822, 0.2997, 0.2718], ["C", "2i", 0.2316, 0.2653, 0.0523], ["C", "2i", 0.2408, 0.4218, 0.2226], ["C", "2i", 0.3141, 0.4013, 0.1133], ["C", "2i", 0.316, 0.5874, 0.2828], ["H", "2i", 0.1329, 0.9248, 0.753], ["H", "2i", 0.2266, 0.6684, 0.4957], ["H", "2i", 0.2446, 0.1714, 0.6012], ["H", "2i", 0.2884, 0.2491, 0.9675], ["H", "2i", 0.4356, 0.4986, 0.0779], ["H", "2i", 0.4429, 0.2492, 0.7155], ["H", "2i", 0.5135, -0.022, 0.6144], ["O", "2i", 0.2014, 0.1963, 0.4489], ["O", "2i", 0.2128, 0.648, 0.5752], ["O", "2i", 0.1967, 0.6701, 0.3675], ["O", "2i", 0.363, 0.0907, 0.6544], ["O", "2i", 0.4929, 0.357, 0.7635], ["N", "2i", 0.033, -0.0072, 0.9508]], "relaxed_in": "r²SCAN+rVV10", "before_relaxation": {"source": "a measured one from the Crystallography Open Database", "space_group": "P-1", "cell": {"a": 5.484, "b": 6.491, "c": 12.82, "alpha": 86.78, "beta": 82.92, "gamma": 71.96}, "sites": [["C", "2i", 0.014, 0.146, 0.2096], ["C", "2i", 0.0392, 0.2664, 0.3872], ["C", "2i", 0.0791, 0.1377, 0.1013], ["C", "2i", 0.0956, 0.2789, 0.2693], ["C", "2i", 0.2315, 0.2611, 0.0526], ["C", "2i", 0.2432, 0.4061, 0.221], ["C", "2i", 0.3094, 0.393, 0.1121], ["C", "2i", 0.3174, 0.56, 0.2819], ["H", "2i", 0.0847, 0.9378, 0.7578], ["H", "2i", 0.2194, 0.6419, 0.5138], ["H", "2i", 0.248, 0.183, 0.611], ["H", "2i", 0.2795, 0.2536, 0.9804], ["H", "2i", 0.4089, 0.4759, 0.0792], ["H", "2i", 0.4552, 0.2969, 0.7261], ["H", "2i", 0.481, 0.025, 0.624], ["O", "2i", 0.2035, 0.1754, 0.4427], ["O", "2i", 0.2036, 0.6458, 0.5781], ["O", "2i", 0.2089, 0.6176, 0.3692], ["O", "2i", 0.3546, 0.1214, 0.6534], ["O", "2i", 0.4972, 0.3706, 0.7662], ["N", "2i", 0.0149, 0.0055, 0.9511]]}}, "notes_on_the_results": {"notes": ["DFT reaches this structure both by itself and after a learned potential has taken the relaxation's first steps. No distortion of lower symmetry was looked for, except any that an order of spins or orbitals brings, so the crystal may be unstable against one.", "Its volume ends 10% smaller and its cell's b ends 10% shorter than in the measured structure from which it began. The calculation leaves out thermal and zero-point expansion.", "The strongest bonds, judged by their lengths, form separate C₁₆H₁₀O₈N₂ and H₂O groups, and the shortest contact between those is H–O at 1.47 Å. Between atoms other than H it is O–O at 2.51 Å.", "No moments survive from a start with parallel spins.", "The band gap is direct, at the zone-boundary point k = (0, 0.5, 0). The valence bands are as high at the zone-boundary point k = (0, 0.5, 0.5), to within 0.01 eV. Here k is in the reciprocal axes of the conventional cell.", "In our tests on crystals of molecules, so narrow a gap in r²SCAN+rVV10 was typically 25 to 40% narrower than HSE06's, which may itself be too narrow."]}, "run_times": {"relaxation_and_ground_state": ["The learned potential PET-MAD, first guess at the structure, which DFT may not use (42 atoms): 25 s on 4 vCPUs (Intel Xeon).", "r²SCAN+rVV10 single point, 2 runs (42 atoms, 24 k-points, spin-polarised): 11 to 13 s each on 16 vCPUs.", "r²SCAN+rVV10 relaxation, 5 runs (42 atoms): from 8 s (24 k-points, 2 steps) to 27 s (24 k-points, 16 steps) on 16 vCPUs (AMD EPYC), summing to 89 s.", "r²SCAN+rVV10 single point with band energies, 3 runs (42 atoms, 24 k-points): from 8 s (bands at 30 k-points) to 14 s (bands at 62 k-points) on 16 vCPUs (AMD EPYC), summing to 33 s.", "Together these used 41 vCPU-minutes."]}}